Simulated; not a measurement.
{"formula": "KNd2CuS4", "space_group": "Cmcm", "property": "surface energy and band edges", "of": {"face": "(1 0 0)", "termination": "0.5 S (out of KNd2CuS4), with KNd2CuS3.5 (out of KNd2CuS4) at 2.03 Å and KNd2CuS4 at 4.07 Å beneath it as cut"}, "method": {"name": "r²SCAN on a slab", "program": "our DFT code"}, "notes": ["The cut isn't flat, but goes round some atoms.", "The slab is bare and stoichiometric. A learned potential (PET-OMat) chose its cut and starting positions, from which r²SCAN relaxed it, with its middle held.", "The remaining notes are on the crystal's structure and ground state.", "Nd is calculated as trivalent, with its 4f electrons held in the core, so their moment and levels are left out. Its PAW file is pslibrary's, regenerated with an added f projector that was set by agreement with VASP.", "r²SCAN puts Cu's and Ag's filled d levels too high, so such a compound's gap is typically 0.6 to 1.1 eV too narrow, and can close."], "caution": "Some of these results are doubtful; see the notes after them.", "structure": {"cell": {"a": 4.067, "b": 13.876, "c": 14.003}, "sites": [["K", "4c", 0, 0.1068, 0.25], ["Nd", "8f", 0, 0.3652, 0.0622], ["Cu", "4c", 0, 0.8371, 0.25], ["S", "4a", 0, 0, 0], ["S", "4c", 0, 0.4294, 0.25], ["S", "8f", 0, 0.2634, 0.6159]], "relaxed_in": "r²SCAN", "starting_structure": "a measured one from the Crystallography Open Database", "slab": {"atoms": 144, "thickness_A": 18.3, "surface_cell": {"a": 13.88, "b": 14.0, "gamma": 90.0}}}, "values": {"surface_energy_J_per_m2": null, "ionisation_energy_eV": null, "electron_affinity_eV": null}, "ground_state": {"method": "r²SCAN", "program": "our DFT code", "energy_above_hull_meV_per_atom": 0, "magnetic_order_without_4f_moments": "none"}, "notes_on_the_results": {"notes": ["More than 3.5 Å below the face, neighbouring atoms move 0.5 Å against each other as the slab relaxes, so it may no longer be a piece of this crystal. So its figures are unreliable, and none is given as a value.", "The cut breaks 8.2 K–S (3.19 to 3.80 Å), 8.2 Nd–S (2.81 to 2.90 Å) and 2.1 Cu–S (2.40 Å) bonds per nm², besides 4.1 Nd–Cu (3.35 Å) contacts, for the two new faces together."], "on_the_method": {"known_error": "None applies, since it gives no value."}}, "run_times": {"this_property": ["The learned potential PET-OMat, first guess at the structure, which DFT may not use (16 atoms): 10 s on 4 vCPUs (Intel Xeon).", "The learned potential PET-OMat, screening and relaxations of candidate slabs, 3 runs (at most 128 atoms): from 37 s (1 face) to 9.4 min (13 faces) on 16 vCPUs, summing to 12 min.", "Our DFT code, r²SCAN single point, 14 runs: from 20 s (32 atoms, 63 k-points) to 8.0 min (144 atoms, 6 k-points, cell with vacuum) on 16 vCPUs (Intel Xeon), summing to 25 min.", "Our DFT code, r²SCAN single point, 7 runs: from 37 s (16 atoms, 30 k-points) to 1.8 min (32 atoms, 8 k-points, cell with vacuum) on 4 vCPUs (Intel Xeon), summing to 6.7 min.", "Our DFT code, r²SCAN relaxation in a fixed cell, 10 runs (cell with vacuum): from 32 s (32 atoms, 8 k-points, 5 steps) to 6.0 min (144 atoms, 4 k-points, 7 steps) on 16 vCPUs, summing to 22 min.", "Our DFT code, r²SCAN single point with band energies, 5 runs (cell with vacuum): from 2.4 min (32 atoms, 28 k-points, bands at 32 k-points) to 10 min (144 atoms, 6 k-points, bands at 12 k-points) on 16 vCPUs (Intel Xeon), summing to 26 min.", "Our DFT code, r²SCAN single point with band energies, 2 runs (16 atoms, bands at 1 k-point): 25 s (24 k-points) and 34 s (40 k-points) on 4 vCPUs (Intel Xeon).", "Our DFT code, HSE06 single point, 2 runs: 1.7 min (16 atoms, 40 k-points) and 70 min (64 atoms, 2 k-points, cell with vacuum) on 32 vCPUs (Intel Xeon).", "Our DFT code, HSE06 single point, 3 runs (cell with vacuum): from 4.8 min (16 atoms, 16 k-points) to 48 min (32 atoms, 8 k-points) on 16 vCPUs (Intel Xeon), summing to 63 min.", "Together these used 79 vCPU-hours.", "These runs were for 5 cuts of its faces together."]}}